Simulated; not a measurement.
{"formula": "SrIn4Ga", "space_group": "Cmcm", "property": "relaxed structure and formation energy", "method": {"name": "r²SCAN", "program": "dft", "known_error": "On alloys and other crystals with few anions or none in our tests, it missed measured formation enthalpies by 0.05 eV per atom and volumes by 1.5% on average. Its competing phases and elements may have used any of our builds. Put on one zero, their energies agreed within 0.13 meV per atom in nine of ten, but about one magnetic run in fifty ended in another state."}, "notes": ["A learned potential took the relaxation's first steps, and DFT finished it. No distortion of lower symmetry was looked for, except any that an order of spins or orbitals brings, so the crystal may be unstable against one.", "The hull is built from a list of measured and predicted phases of these elements, in the same method. Most of those were relaxed by a learned potential and then loosely by DFT, which in a few left the potential's cell as it was.", "The states at the Fermi level are averaged over about 0.1 eV.", "A label such as In1 counts that element's sites, in the structure's order.", "The formation energy is relative to fcc Sr (ferromagnetic in r²SCAN, unlike the real metal; the moments lower that metal by about 8 meV per Sr atom), tetragonal In and α-Ga.", "Our list of phases has no other structure of this formula, so none was compared."], "values": {"formation_energy_eV_per_atom": -0.28, "energy_above_hull_meV_per_atom": 78, "cohesive_energy_eV_per_atom": 2.65, "band_gap_eV": 0.0, "states_at_fermi_level_per_eV_per_atom": 0.42, "unenhanced_sommerfeld_coefficient_mJ_per_K2_per_mol_of_atoms": 0.99, "density_g_per_cm3": 6.38, "volume_Å3_per_atom": 26.74, "magnetic_order": "none", "dimensions_of_bonding": 3, "is_polar": false, "nearest_neighbours_Å": {"In–Ga": 2.91, "In–In": 3.14, "Sr–In": 3.42}, "neighbours": {"Sr": "13 In at 3.42 to 4.08 Å and 2 Ga at 3.47 Å", "In1": "6 In (2 at 3.21 and 4 at 3.24 Å) and 4 Sr at 3.69 Å", "In2": "1 Ga at 2.99 Å, 8 In (4 at 3.24 and 4 at 3.34 Å) and 3 Sr (1 at 3.42 and 2 at 4.08 Å)", "In3": "3 Ga (1 at 2.91 and 2 at 2.92 Å), 6 In at 3.14 to 3.59 Å and 2 Sr at 3.43 Å", "Ga": "7 In (2 at 2.91, 4 at 2.92 and 1 at 2.99 Å) and 2 Sr at 3.47 Å"}, "lowest_mixture_of_other_formulas": [{"formula": "SrIn6", "space_group": "P4/nbm", "share_of_atoms": 0.583, "formation_energy_eV_per_atom": -0.297, "structure_is_from": "Alexandria"}, {"formula": "SrGa4", "space_group": "I4/mmm", "share_of_atoms": 0.208, "formation_energy_eV_per_atom": -0.479, "structure_is_from": "the Materials Project"}, {"formula": "SrIn4", "space_group": "I4/mmm", "share_of_atoms": 0.208, "formation_energy_eV_per_atom": -0.407, "structure_is_from": "the Materials Project"}], "energy_above_that_mixture_meV_per_atom": 78}, "structure": {"cell": {"a": 4.454, "b": 18.118, "c": 7.952}, "sites": [["Sr", "4c", 0, 0.3803, 0.25], ["In", "4a", 0, 0, 0], ["In", "4c", 0, 0.5688, 0.25], ["In", "8f", 0, 0.1758, 0.0528], ["Ga", "4c", 0, 0.7336, 0.25]], "relaxed_in": "r²SCAN", "before_relaxation": {"source": "a calculated one from the Alexandria database", "space_group": "Cmcm", "cell": {"a": 4.58, "b": 18.537, "c": 7.797}, "sites": [["Sr", "4c", 0, 0.3823, 0.25], ["In", "4a", 0, 0, 0], ["In", "4c", 0, 0.5699, 0.25], ["In", "8f", 0, 0.1748, 0.052], ["Ga", "4c", 0, 0.7331, 0.25]]}}, "notes_on_the_results": {"notes": ["No lower state came from starting with parallel or opposed spins."]}, "run_times": {"relaxation_and_ground_state": ["The learned potential PET-MAD, first guess at the structure, which DFT may not use (12 atoms): 11 s on 4 vCPUs (AMD EPYC).", "r²SCAN single point, 2 runs (12 atoms): 14 s (144 k-points, light settings) and 17 s (36 k-points, spin-polarised) on 4 vCPUs (AMD EPYC).", "r²SCAN single point, 8 runs: from 9 s (12 atoms, 144 k-points, spin-polarised, light settings) to 36 s (24 atoms, 72 k-points, spin-polarised, light settings) on 16 vCPUs (AMD EPYC), summing to 2.4 min.", "r²SCAN relaxation (12 atoms, 144 k-points, 11 steps): 28 s on 16 vCPUs (AMD EPYC).", "r²SCAN single point with band energies (12 atoms, 160 k-points, bands at 152 k-points): 18 s on 16 vCPUs (AMD EPYC).", "Together these used 53 vCPU-minutes."]}}